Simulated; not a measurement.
{"material": "amorphous La₄₄Ca₃₀Ti₂₆", "nominal_atomic_percent": {"Ca": 30.0, "La": 44.0, "Ti": 26.0}, "how_its_cells_were_made": "The learned potential PET-MAD-S 1.6 cooled 6 melts of about 100 atoms (starting temperature 1600 to 1800 K) at 17 to 20 K/ps, with its pressure corrected to DFT's, to 45% of their starting temperature, and then to 300 K in a few ps. VASP, in r²SCAN at one k-point, without spin, then relaxed each glass's atoms and volume at 0 K. So fast a quench leaves more disorder than a real glass has, and the composition may really crystallise or unmix.", "caution": "Some of these results are doubtful; see the notes after them.", "cell": "Number 4 of 6. One cell's values scatter about the glass's.", "atoms_in_the_cell": {"Ca": 30, "La": 44, "Ti": 26}, "structure": {"method": "A learned potential's quench, relaxed in r²SCAN by VASP.", "cubic_cell_side_angstrom": 14.98, "positions_angstrom": {"Ca": [[6.98, 11.32, 3.69], [3.21, 9.98, 2.65], [10.43, 10.82, 1.69], [4.01, 11.92, 6.25], [9.42, 7.89, 3.91], [6.72, 0.64, 3.55], [0.83, 14.36, 7.53], [8.15, 11.43, 12.54], [13.4, 1.37, 4.23], [9.85, 12.22, 9.4], [12.19, 13.82, 6.68], [10.37, 4.81, 14.43], [7.87, 13.84, 6.61], [8.13, 3.27, 11.94], [1.62, 2.89, 6.54], [4.57, 0.68, 7.63], [5.91, 10.53, 0.09], [8.27, 13.51, 0.72], [0.46, 3.86, 2.17], [4.22, 13.54, 1.84], [13.14, 2.6, 7.79], [1.01, 9.05, 5.14], [2.17, 0.81, 14.45], [2.55, 0.99, 3.75], [5.23, 3.53, 4.95], [7.23, 0.02, 10.59], [0.58, 12.57, 4.38], [6.8, 1.76, 14.96], [12.79, 10.56, 10.51], [7.82, 4.7, 2.43]], "La": [[13.41, 2.32, 14.82], [11.67, 12.28, 13.6], [8.62, 7.82, 0.13], [2.6, 11.45, 14.3], [13.94, 5.85, 13.97], [3.44, 4.09, 9.88], [5.02, 7.23, 0.84], [14.22, 11.08, 1.26], [11.91, 6.54, 11.06], [2.88, 6.1, 3.79], [11.08, 8.9, 13.28], [6.18, 11.9, 9.44], [1.21, 3.9, 12.67], [7.76, 5.85, 6.29], [4.66, 2.21, 12.04], [12.29, 2.75, 11.75], [10.54, 8.63, 8.34], [14.7, 9.22, 13.46], [9.49, 2.48, 5.51], [10.28, 14.43, 3.61], [11.7, 4.62, 3.14], [13.65, 10.41, 7.1], [6.75, 3.67, 8.5], [0.94, 1.17, 10.81], [1.43, 10.98, 8.91], [7.21, 9.48, 7.32], [11.21, 5.54, 6.48], [12.31, 7.59, 1.85], [10.51, 10.91, 5.37], [3.45, 5.8, 7.0], [4.92, 13.74, 13.16], [9.97, 1.31, 8.7], [10.11, 4.44, 9.26], [12.74, 14.58, 10.31], [14.62, 5.85, 5.43], [4.15, 3.76, 1.13], [5.61, 7.7, 4.7], [0.48, 7.65, 1.84], [0.44, 12.84, 12.42], [10.16, 0.3, 13.14], [3.45, 13.44, 10.47], [10.47, 1.9, 1.58], [14.63, 14.41, 1.39], [0.14, 5.1, 9.47]], "Ti": [[1.7, 6.87, 12.27], [12.61, 8.12, 5.43], [8.09, 6.77, 9.36], [2.75, 8.57, 14.2], [6.09, 5.92, 11.17], [4.11, 5.3, 13.21], [3.06, 7.36, 9.78], [9.17, 8.85, 10.99], [4.33, 9.74, 9.2], [4.59, 10.59, 11.85], [6.79, 5.53, 13.82], [14.72, 8.03, 10.47], [6.87, 8.13, 12.92], [13.33, 14.92, 13.28], [2.12, 5.87, 14.94], [2.04, 9.41, 11.54], [3.44, 8.63, 7.18], [4.33, 7.92, 12.06], [11.81, 14.15, 0.77], [8.72, 6.37, 12.04], [0.95, 7.94, 8.16], [5.56, 7.09, 8.54], [13.08, 10.08, 3.84], [13.35, 7.21, 8.08], [12.49, 12.67, 3.3], [6.48, 8.81, 10.45]]}}, "density": {"method": "The volume that VASP's r²SCAN gave after the learned potential's quench.", "known_error": "Against 31 measured amorphous metals it was 3% high on average, and its root-mean-square error in a change was 9%.", "g_per_cm3": 4.23}, "resistivity": {"method": "Calculated by the Kubo–Greenwood formula, in r²SCAN without spin, by our plane-wave PAW DFT code, at 500 eV on a shifted 3×3×3 mesh. The formula's delta function is broadened to a half-width of 0.1 eV at 1/e of its height. The conductivity is averaged over the axes. The structure is VASP's relaxed one, with no thermal motion, so the temperature enters only by the Fermi function. Spin–orbit coupling, localisation beyond the cell, and a real sample's impurities, voids and surfaces are left out.", "known_error": "It narrowly missed our bar on 93 measured amorphous metals with under 40% of Mn, Fe and Co. It was about 10% low on average, and the root-mean-square error of the logarithm was 26% (32% among films), against 53% for one constant. By a split made afterwards, the 71 that are based on transition metals give 21% against 28%, with 83% of clearly different pairs in the right order, where our bar is 85%. All ten that measure over 300 µΩ cm came out at 0.4 to 0.7 of that. Only one of the 93 held nitrogen, and none was a boride or phosphide of an early transition metal.", "cautions": ["Some of these results are doubtful; see the notes after them."], "at_300_k_microohm_cm": 190.0, "at_other_broadenings_microohm_cm": {"0.05 eV": 188.0, "0.2 eV": 185.0, "0.4 eV": 177.0}, "notes_on_the_results": {"cautions": ["In this cell, the program found no broadening at which the conductivity is level at 300 K.", "Among the checked alloys that were calculated at 100 to 200 µΩ cm, one constant did as well as this method (22%), so a small difference from another such alloy may not be real."]}}, "density_of_states": {"method": "Our sums over the same levels, in r²SCAN without spin, by our plane-wave PAW DFT code, each broadened by exp(−x²/s²) with s = 0.15 eV, and counting both spins.", "known_error": "It wasn't checked against measurements. A measured Sommerfeld coefficient is larger than the bare one, by the electrons' coupling to vibrations and spins.", "at_the_fermi_level_per_ev_and_atom": 1.2}, "notes_on_the_results": {"caution": ["Some or all of this alloy's cells have partly unmixed, into domains about as wide as a cell. So the values can depend on the cell's size, and needn't be a uniform glass's."]}, "run_times": ["r²SCAN ground state and Kubo–Greenwood sums in our DFT code (100 atoms): 459 s on 60 vCPUs (Intel Xeon)."]}